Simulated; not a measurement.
{"formula": "GaP", "space_group": "F-43m", "property": "the optical frequencies, with the atoms that move in each", "method": {"name": "lattice dynamics at Γ, starting from the crystal as relaxed in r²SCAN+D3", "program": "our DFT code", "run_in": "r²SCAN+D3", "as_run": ["Our DFT code calculated the vibrations at Γ by perturbation theory in r²SCAN+D3, for the relaxed crystal."], "in_general": "The harmonic frequencies at the zone centre of the primitive cell are calculated in the ground state's own method and magnetic order, for a metal or an insulator. They leave out the longitudinal shift, anharmonicity and the rest of the zone, so they can't show that a crystal is stable. Against 15 or more crystals' measurements, r²SCAN's and HSE06's highest frequency was typically 2 or 3% off, more if soft. Our DFT code gives the force constants, or VASP the forces on displaced atoms, from which our own scripts take them. The scripts impose the crystal's symmetry and the acoustic sum rule, and find the modes."}, "notes": ["Our DFT code calculated the vibrations at Γ by perturbation theory in r²SCAN+D3, for the relaxed crystal."], "structure": {"cell": {"a": 5.428}, "sites": [["Ga", "4a", 0, 0, 0], ["P", "4c", 0.25, 0.25, 0.25]], "relaxed_in": "r²SCAN+D3", "starting_structure": "a measured one from the Crystallography Open Database"}, "values": {"lowest_optical_vibration_at_Γ_in_cm⁻¹": 366, "highest_vibration_at_Γ_without_the_longitudinal_shift_in_cm⁻¹": 366}, "notes_on_the_results": {"notes": ["Optical vibrations at Γ in cm⁻¹: 366 (×3). Its kinetic energy is 69% P and 31% Ga. In a polar crystal these are the transverse frequencies.", "Each element's frequency in cm⁻¹, if one of its atoms moved in every primitive cell, all in step, with the other atoms held, as a root mean square over sites and directions: Ga 203 and P 304. That leaves out the forces between an atom and its own copies, the nearest 3.8 Å away, so an atom that moved alone could be far faster. The root mean square of all the frequencies at Γ, with the three acoustic ones as zero, is 259 cm⁻¹."]}, "run_times": {"this_calculation": ["Our DFT code, r²SCAN+D3 DFPT Γ-point phonons with their ground state (2 atoms, 7×7×7 k-mesh): 7 s on 4 vCPUs (Intel Xeon)."]}}